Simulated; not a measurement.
{"formula": "NaCuIn2Te4", "space_group": "I-4", "property": "Bader charges", "method": {"name": "r²SCAN+rVV10, with Bader's analysis of the density", "program": "our DFT code", "known_error": "In our tests on over 100 crystals, our DFT code's and VASP's mean charges of an element differed by 0.01 e in the median, and by about 0.3 e at most, in perchlorates, where our DFT code's match a calculation with all the electrons."}, "notes": ["A Bader charge is not an oxidation state: in a salt it's usually smaller, and in an alloy it also counts how the atoms share the space.", "Our own script averages the atoms' charges, and gives any maximum of the density on a bond between two like atoms of a non-metal or metalloid to those atoms.", "The values leave out spin–orbit coupling.", "The remaining notes are on the crystal's structure and ground state.", "r²SCAN+rVV10 puts Cu's and Ag's filled d levels too high, so such a compound's gap is typically 0.6 to 1.1 eV too narrow, and can close.", "With spin–orbit coupling a gap in r²SCAN+rVV10 is usually too narrow, so it needn't be nearer the real one than the gap without."], "values": {"mean_charges_e": {"Na": 0.81, "Cu": 0.25, "In": 0.82, "Te": -0.68}, "mean_basin_volumes_Å3": {"Na": 10.3, "Cu": 17.7, "In": 25.4, "Te": 47.1}}, "structure": {"cell": {"a": 6.458, "c": 12.81}, "sites": [["Na", "2a", 0, 0, 0], ["Cu", "2c", 0, 0.5, 0.25], ["In", "2b", 0, 0, 0.5], ["In", "2d", 0, 0.5, 0.75], ["Te", "8g", 0.2252, 0.2557, 0.364]], "relaxed_in": "r²SCAN+rVV10", "starting_structure": "a calculated one from the Open Quantum Materials Database"}, "ground_state": {"method": "r²SCAN+rVV10", "program": "our DFT code", "energy_above_hull_meV_per_atom": 49, "magnetic_order": "none"}, "run_times": {"this_property": ["Our DFT code, r²SCAN+rVV10 single point with Bader charges (8 atoms, 128 k-points): 66 s on 4 vCPUs (Intel Xeon)."]}}